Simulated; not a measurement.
{"material": "amorphous Ca₀.₈Si₀.₂O₁.₂ on GaN", "family": "amorphous insulators on GaN and silicon carbide", "design": {"channel": "GaN", "host": "Ca", "guest": "Si", "share": 0.2, "nitrogen": 0}, "what": "one periodic stack of amorphous Ca₀.₈Si₀.₂O₁.₂ and GaN(0001), with two interfaces", "formula": "Ca44Ga120H18N120O75Si11", "method": "Quenched from the melt with the learned potential PET-MAD, and partly relaxed in r²SCAN with the channel's inner planes held. The barriers use this stack's line-up, HSE06 edges for the channel, and dielectric-dependent PBE0 edges for the vibrating glass. The channel is two mirrored halves, whose backs are capped with hydrogen and face each other across a gap.", "check_against_measurements": {"summary": "Barriers for holes were compared with 18 photoemission values from three groups, mostly of simple oxides on GaN. A change of insulator within one group's values was 0.63 eV off, against 1.03 eV for predicting no change, but among the metal oxides alone it was hardly better than predicting no change. Barriers for electrons failed the same check (1.6 eV off, no better than no change), and oxynitrides, the interface's own dipole and the other properties are unchecked.", "properties": {"barrier for holes": {"bar": "missed, with an error in a change of 0.63 eV, where 0.5 was allowed and predicting no change gives 1.03", "least_change_taken_as_resolved": "0.65 eV"}}, "failed": {"barrier for electrons": "an error in a change of 1.63 eV, against a bar of 0.50 and 1.60 for predicting no change"}}, "known_limit": "Against 12 measured cases on GaN and SiC, ten of this method's conduction edges were within about 0.8 eV, as often high as low. MgO's was about 3 eV too low, and that of an oxide of Al and Ti 1.5 eV too high. So a change in the barrier for electrons between insulators was no better than predicting none.", "caveats": ["By our own rule, a cell is partly crystallised if its cations' strongest Bragg peak is over half a perfect crystal's. Glassy ones have 0.15 to 0.4 of it, and some lie between.", "The hybrid's gaps of these glasses can miss those of real films by about 2 eV either way. Silica's is 9.9 eV against a measured 8.9 (Afanas'ev and Stesmans, 2000), and MgO's barriers on GaN are 2.3 eV for holes and 0.1 for electrons, against a measured 1.2 and 2.8 (Supardan and colleagues, 2019)."], "quench_ps": 13.8, "partly_crystallised": false, "strongest_bragg_peak_of_the_cations": 0.186, "barriers_ev": {"electrons": 1.654, "holes": 1.11}, "r2scan_gap_at_one_k_point_ev": 2.187, "largest_force_left_ev_angstrom": 0.135, "structure_from_learned_potential": {"lattice_angstrom": [[9.567, 5.524, 0.0], [-9.567, 5.524, 0.0], [0.0, 0.0, 52.954]], "sites_fractional": [["Ga", 0.0002, 0.501, 0.531], ["Ga", 0.1598, 0.8274, 0.5294], ["Ga", 0.9947, 0.996, 0.5316], ["Ga", 0.1612, 0.3291, 0.5268], ["Ga", 0.3318, 0.6593, 0.5296], ["Ga", 0.3292, 0.1617, 0.5314], ["Ga", 0.494, 0.4929, 0.5277], ["Ga", 0.6628, 0.829, 0.5222], ["Ga", 0.4989, 0.9957, 0.5302], ["Ga", 0.6618, 0.3294, 0.5315], ["Ga", 0.8294, 0.664, 0.5324], ["Ga", 0.8278, 0.1651, 0.5322], ["N", 0.1666, 0.6638, 0.5181], ["N", 0.3292, 0.9943, 0.5185], ["N", 0.1612, 0.1605, 0.5179], ["N", 0.3292, 0.495, 0.5157], ["N", 0.4947, 0.8269, 0.5169], ["N", 0.496, 0.3269, 0.5176], ["N", 0.6631, 0.6614, 0.5174], ["N", 0.8298, 0.9994, 0.5181], ["N", 0.6642, 0.1644, 0.5181], ["N", 0.8318, 0.4981, 0.5192], ["N", 0.9946, 0.8306, 0.5183], ["N", 0.9932, 0.3314, 0.5183], ["Ga", 0.1663, 0.666, 0.4809], ["Ga", 0.3327, 0.9996, 0.4814], ["Ga", 0.1667, 0.1653, 0.481], ["Ga", 0.333, 0.4998, 0.4798], ["Ga", 0.4973, 0.8328, 0.4798], ["Ga", 0.4996, 0.3313, 0.481], ["Ga", 0.667, 0.6641, 0.48], ["Ga", 0.8357, 0.0028, 0.4805], ["Ga", 0.6668, 0.167, 0.4814], ["Ga", 0.833, 0.4995, 0.4818], ["Ga", 0.999, 0.833, 0.4814], ["Ga", 0.9983, 0.3335, 0.481], ["N", 0.0, 0.5, 0.4687], ["N", 0.1667, 0.8333, 0.4687], ["N", 0.0, 0.0, 0.4687], ["N", 0.1667, 0.3333, 0.4687], ["N", 0.3333, 0.6667, 0.4687], ["N", 0.3333, 0.1667, 0.4687], ["N", 0.5, 0.5, 0.4687], ["N", 0.6667, 0.8333, 0.4687], ["N", 0.5, 0.0, 0.4687], ["N", 0.6667, 0.3333, 0.4687], ["N", 0.8333, 0.6667, 0.4687], ["N", 0.8333, 0.1667, 0.4687], ["Ga", 0.0, 0.5, 0.4318], ["Ga", 0.1667, 0.8333, 0.4318], ["Ga", 0.0, 0.0, 0.4318], ["Ga", 0.1667, 0.3333, 0.4318], ["Ga", 0.3333, 0.6667, 0.4318], ["Ga", 0.3333, 0.1667, 0.4318], ["Ga", 0.5, 0.5, 0.4318], ["Ga", 0.6667, 0.8333, 0.4318], ["Ga", 0.5, 0.0, 0.4318], ["Ga", 0.6667, 0.3333, 0.4318], ["Ga", 0.8333, 0.6667, 0.4318], ["Ga", 0.8333, 0.1667, 0.4318], ["N", 0.1667, 0.6667, 0.4197], ["N", 0.3333, 1.0, 0.4197], ["N", 0.1667, 0.1667, 0.4197], ["N", 0.3333, 0.5, 0.4197], ["N", 0.5, 0.8333, 0.4197], ["N", 0.5, 0.3333, 0.4197], ["N", 0.6667, 0.6667, 0.4197], ["N", 0.8333, 1.0, 0.4197], ["N", 0.6667, 0.1667, 0.4197], ["N", 0.8333, 0.5, 0.4197], ["N", 0.0, 0.8333, 0.4197], ["N", 1.0, 0.3333, 0.4197], ["Ga", 0.1667, 0.6667, 0.3827], ["Ga", 0.3333, 1.0, 0.3827], ["Ga", 0.1667, 0.1667, 0.3827], ["Ga", 0.3333, 0.5, 0.3827], ["Ga", 0.5, 0.8333, 0.3827], ["Ga", 0.5, 0.3333, 0.3827], ["Ga", 0.6667, 0.6667, 0.3827], ["Ga", 0.8333, 1.0, 0.3827], ["Ga", 0.6667, 0.1667, 0.3827], ["Ga", 0.8333, 0.5, 0.3827], ["Ga", 0.0, 0.8333, 0.3827], ["Ga", 1.0, 0.3333, 0.3827], ["N", 0.0, 0.5, 0.3706], ["N", 0.1667, 0.8333, 0.3706], ["N", 0.0, 0.0, 0.3706], ["N", 0.1667, 0.3333, 0.3706], ["N", 0.3333, 0.6667, 0.3706], ["N", 0.3333, 0.1667, 0.3706], ["N", 0.5, 0.5, 0.3706], ["N", 0.6667, 0.8333, 0.3706], ["N", 0.5, 0.0, 0.3706], ["N", 0.6667, 0.3333, 0.3706], ["N", 0.8333, 0.6667, 0.3706], ["N", 0.8333, 0.1667, 0.3706], ["Ga", 0.0, 0.5, 0.3337], ["Ga", 0.1667, 0.8333, 0.3337], ["Ga", 0.0, 0.0, 0.3337], ["Ga", 0.1667, 0.3333, 0.3337], ["Ga", 0.3333, 0.6667, 0.3337], ["Ga", 0.3333, 0.1667, 0.3337], ["Ga", 0.5, 0.5, 0.3337], ["Ga", 0.6667, 0.8333, 0.3337], ["Ga", 0.5, 0.0, 0.3337], ["Ga", 0.6667, 0.3333, 0.3337], ["Ga", 0.8333, 0.6667, 0.3337], ["Ga", 0.8333, 0.1667, 0.3337], ["N", 0.1667, 0.6667, 0.3216], ["N", 0.3333, 1.0, 0.3216], ["N", 0.1667, 0.1667, 0.3216], ["N", 0.3333, 0.5, 0.3216], ["N", 0.5, 0.8333, 0.3216], ["N", 0.5, 0.3333, 0.3216], ["N", 0.6667, 0.6667, 0.3216], ["N", 0.8333, 1.0, 0.3216], ["N", 0.6667, 0.1667, 0.3216], ["N", 0.8333, 0.5, 0.3216], ["N", 0.0, 0.8333, 0.3216], ["N", 1.0, 0.3333, 0.3216], ["H", 0.3333, 1.0, 0.3023], ["H", 0.1667, 0.1667, 0.3023], ["H", 0.3333, 0.5, 0.3023], ["H", 0.5, 0.8333, 0.3023], ["H", 0.6667, 0.6667, 0.3023], ["H", 0.6667, 0.1667, 0.3023], ["H", 0.8333, 0.5, 0.3023], ["H", 0.0, 0.8333, 0.3023], ["H", 1.0, 0.3333, 0.3023], ["Ga", 0.0016, 0.5008, 0.9997], ["Ga", 0.1722, 0.834, 0.9976], ["Ga", 0.0085, 0.0029, 0.9975], ["Ga", 0.1727, 0.3383, 0.0019], ["Ga", 0.3383, 0.6716, 0.001], ["Ga", 0.3408, 0.1725, 0.997], ["Ga", 0.5067, 0.5046, 0.0042], ["Ga", 0.6773, 0.8364, 0.996], ["Ga", 0.5049, 0.0057, 0.9987], ["Ga", 0.6706, 0.3343, 0.0039], ["Ga", 0.8378, 0.6679, 0.0017], ["Ga", 0.8404, 0.1672, 0.9975], ["N", 0.1692, 0.6664, 0.0114], ["N", 0.3362, 0.0036, 0.011], ["N", 0.1729, 0.1701, 0.0111], ["N", 0.3374, 0.5054, 0.0136], ["N", 0.5077, 0.8366, 0.0105], ["N", 0.5025, 0.3343, 0.0131], ["N", 0.674, 0.673, 0.0126], ["N", 0.8406, 0.0016, 0.0106], ["N", 0.6745, 0.1677, 0.0122], ["N", 0.8394, 0.5029, 0.0136], ["N", 0.0063, 0.836, 0.0112], ["N", 0.0036, 0.3361, 0.0115], ["Ga", 0.1667, 0.667, 0.0486], ["Ga", 0.3337, 0.0006, 0.0479], ["Ga", 0.1675, 0.1661, 0.0483], ["Ga", 0.3331, 0.5009, 0.05], ["Ga", 0.5023, 0.8344, 0.048], ["Ga", 0.4989, 0.3318, 0.0497], ["Ga", 0.6686, 0.6694, 0.0493], ["Ga", 0.8344, 0.0, 0.0477], ["Ga", 0.6679, 0.1654, 0.0489], ["Ga", 0.8348, 0.5009, 0.0499], ["Ga", 0.0019, 0.8349, 0.0483], ["Ga", 0.9993, 0.3332, 0.0487], ["N", 0.0, 0.5, 0.0611], ["N", 0.1667, 0.8333, 0.0611], ["N", 0.0, 0.0, 0.0611], ["N", 0.1667, 0.3333, 0.0611], ["N", 0.3333, 0.6667, 0.0611], ["N", 0.3333, 0.1667, 0.0611], ["N", 0.5, 0.5, 0.0611], ["N", 0.6667, 0.8333, 0.0611], ["N", 0.5, 0.0, 0.0611], ["N", 0.6667, 0.3333, 0.0611], ["N", 0.8333, 0.6667, 0.0611], ["N", 0.8333, 0.1667, 0.0611], ["Ga", 0.0, 0.5, 0.0981], ["Ga", 0.1667, 0.8333, 0.0981], ["Ga", 0.0, 0.0, 0.0981], ["Ga", 0.1667, 0.3333, 0.0981], ["Ga", 0.3333, 0.6667, 0.0981], ["Ga", 0.3333, 0.1667, 0.0981], ["Ga", 0.5, 0.5, 0.0981], ["Ga", 0.6667, 0.8333, 0.0981], ["Ga", 0.5, 0.0, 0.0981], ["Ga", 0.6667, 0.3333, 0.0981], ["Ga", 0.8333, 0.6667, 0.0981], ["Ga", 0.8333, 0.1667, 0.0981], ["N", 0.1667, 0.6667, 0.1102], ["N", 0.3333, 1.0, 0.1102], ["N", 0.1667, 0.1667, 0.1102], ["N", 0.3333, 0.5, 0.1102], ["N", 0.5, 0.8333, 0.1102], ["N", 0.5, 0.3333, 0.1102], ["N", 0.6667, 0.6667, 0.1102], ["N", 0.8333, 1.0, 0.1102], ["N", 0.6667, 0.1667, 0.1102], ["N", 0.8333, 0.5, 0.1102], ["N", 0.0, 0.8333, 0.1102], ["N", 1.0, 0.3333, 0.1102], ["Ga", 0.1667, 0.6667, 0.1471], ["Ga", 0.3333, 1.0, 0.1471], ["Ga", 0.1667, 0.1667, 0.1471], ["Ga", 0.3333, 0.5, 0.1471], ["Ga", 0.5, 0.8333, 0.1471], ["Ga", 0.5, 0.3333, 0.1471], ["Ga", 0.6667, 0.6667, 0.1471], ["Ga", 0.8333, 1.0, 0.1471], ["Ga", 0.6667, 0.1667, 0.1471], ["Ga", 0.8333, 0.5, 0.1471], ["Ga", 0.0, 0.8333, 0.1471], ["Ga", 1.0, 0.3333, 0.1471], ["N", 0.0, 0.5, 0.1592], ["N", 0.1667, 0.8333, 0.1592], ["N", 0.0, 0.0, 0.1592], ["N", 0.1667, 0.3333, 0.1592], ["N", 0.3333, 0.6667, 0.1592], ["N", 0.3333, 0.1667, 0.1592], ["N", 0.5, 0.5, 0.1592], ["N", 0.6667, 0.8333, 0.1592], ["N", 0.5, 0.0, 0.1592], ["N", 0.6667, 0.3333, 0.1592], ["N", 0.8333, 0.6667, 0.1592], ["N", 0.8333, 0.1667, 0.1592], ["Ga", 0.0, 0.5, 0.1962], ["Ga", 0.1667, 0.8333, 0.1962], ["Ga", 0.0, 0.0, 0.1962], ["Ga", 0.1667, 0.3333, 0.1962], ["Ga", 0.3333, 0.6667, 0.1962], ["Ga", 0.3333, 0.1667, 0.1962], ["Ga", 0.5, 0.5, 0.1962], ["Ga", 0.6667, 0.8333, 0.1962], ["Ga", 0.5, 0.0, 0.1962], ["Ga", 0.6667, 0.3333, 0.1962], ["Ga", 0.8333, 0.6667, 0.1962], ["Ga", 0.8333, 0.1667, 0.1962], ["N", 0.1667, 0.6667, 0.2083], ["N", 0.3333, 1.0, 0.2083], ["N", 0.1667, 0.1667, 0.2083], ["N", 0.3333, 0.5, 0.2083], ["N", 0.5, 0.8333, 0.2083], ["N", 0.5, 0.3333, 0.2083], ["N", 0.6667, 0.6667, 0.2083], ["N", 0.8333, 1.0, 0.2083], ["N", 0.6667, 0.1667, 0.2083], ["N", 0.8333, 0.5, 0.2083], ["N", 0.0, 0.8333, 0.2083], ["N", 1.0, 0.3333, 0.2083], ["H", 0.3333, 1.0, 0.2275], ["H", 0.1667, 0.1667, 0.2275], ["H", 0.3333, 0.5, 0.2275], ["H", 0.5, 0.8333, 0.2275], ["H", 0.6667, 0.6667, 0.2275], ["H", 0.6667, 0.1667, 0.2275], ["H", 0.8333, 0.5, 0.2275], ["H", 0.0, 0.8333, 0.2275], ["H", 1.0, 0.3333, 0.2275], ["O", 0.9268, 0.4154, 0.7011], ["Ca", 0.4694, 0.5077, 0.8334], ["Ca", 0.3309, 0.9569, 0.5851], ["O", 0.4522, 0.1281, 0.6144], ["Si", 0.8236, 0.4971, 0.9558], ["Si", 0.8994, 0.5417, 0.6906], ["O", 0.8134, 0.6649, 0.566], ["Si", 0.4598, 0.9842, 0.8958], ["O", 0.4748, 0.839, 0.6914], ["O", 0.7756, 0.9876, 0.7999], ["O", 0.8334, 0.8471, 0.6188], ["O", 0.4837, 0.9374, 0.868], ["O", 0.3248, 0.0294, 0.7802], ["O", 0.236, 0.937, 0.8264], ["O", 0.503, 0.5599, 0.7926], ["O", 0.6689, 0.0127, 0.6202], ["O", 0.8279, 0.6381, 0.9664], ["O", 0.2154, 0.7519, 0.7906], ["Ca", 0.5234, 0.8572, 0.9437], ["O", 0.4577, 0.4736, 0.5618], ["Ca", 0.4014, 0.6948, 0.794], ["O", 0.3146, 0.1446, 0.5657], ["O", 0.1987, 0.7793, 0.7413], ["Si", 0.2749, 0.4406, 0.9032], ["Ca", 0.4489, 0.1835, 0.7409], ["O", 0.3494, 0.2808, 0.8378], ["Ca", 0.7756, 0.9518, 0.5903], ["Ca", 0.3729, 0.6034, 0.6879], ["Ca", 0.5985, 0.4645, 0.704], ["O", 0.1999, 0.5331, 0.9033], ["Si", 0.3195, 0.083, 0.6342], ["O", 0.5052, 0.9725, 0.5636], ["Ca", 0.3791, 0.9872, 0.6922], ["Ca", 0.6399, 0.1475, 0.5879], ["Ca", 0.8141, 0.5869, 0.7544], ["O", 0.2113, 0.0209, 0.713], ["Ca", 0.1516, 0.1633, 0.5867], ["Ca", 0.7941, 0.4961, 0.5918], ["O", 0.1301, 0.2337, 0.6673], ["O", 0.3854, 0.4962, 0.9281], ["O", 0.5567, 0.8138, 0.7629], ["Ca", 0.3441, 0.4313, 0.6428], ["O", 0.1798, 0.8151, 0.9637], ["O", 0.849, 0.6066, 0.7137], ["O", 0.3768, 0.4346, 0.7126], ["Ca", 0.5256, 0.3771, 0.9433], ["O", 0.5399, 0.6172, 0.6631], ["O", 0.3818, 0.4816, 0.8792], ["Ca", 0.9465, 0.0707, 0.768], ["O", 0.4703, 0.7095, 0.8365], ["O", 0.2405, 0.5778, 0.7587], ["Si", 0.3124, 0.9176, 0.8019], ["O", 0.4885, 0.5129, 0.9696], ["Ca", 0.2799, 0.2229, 0.6919], ["O", 0.3043, 0.4166, 0.6013], ["Ca", 0.0173, 0.3931, 0.7398], ["O", 0.0342, 0.6726, 0.6775], ["O", 0.6337, 0.4585, 0.6201], ["Ca", 0.9703, 0.8295, 0.5914], ["O", 0.0255, 0.5246, 0.5678], ["Ca", 0.2515, 0.1432, 0.8067], ["Ca", 0.1791, 0.7093, 0.6429], ["Ca", 0.1578, 0.6565, 0.9362], ["O", 0.906, 0.8352, 0.7605], ["O", 0.7705, 0.4621, 0.9272], ["O", 0.8314, 0.167, 0.5668], ["Ca", 0.9942, 0.3347, 0.5904], ["Si", 0.1119, 0.671, 0.5849], ["O", 0.9749, 0.9965, 0.5659], ["Ca", 0.7027, 0.7735, 0.7828], ["O", 0.1763, 0.0304, 0.617], ["O", 0.3673, 0.2279, 0.6494], ["O", 0.8657, 0.1812, 0.9631], ["O", 0.0344, 0.007, 0.9626], ["Ca", 0.9926, 0.8352, 0.6994], ["O", 0.7673, 0.4821, 0.6711], ["Ca", 0.3895, 0.4355, 0.7567], ["Si", 0.1561, 0.6644, 0.7634], ["Ca", 0.6135, 0.3, 0.6484], ["O", 0.3609, 0.197, 0.9626], ["O", 0.0017, 0.6536, 0.6073], ["O", 0.1705, 0.3474, 0.5619], ["Ca", 0.6113, 0.9398, 0.8334], ["O", 0.2034, 0.3764, 0.9664], ["Si", 0.3519, 0.5086, 0.9578], ["Ca", 0.9973, 0.026, 0.6463], ["O", 0.1851, 0.2722, 0.9062], ["Ca", 0.3298, 0.2446, 0.8767], ["O", 0.1338, 0.7977, 0.5648], ["O", 0.1861, 0.1894, 0.7684], ["Ca", 0.1418, 0.9469, 0.7527], ["O", 0.6923, 0.8325, 0.9614], ["O", 0.5259, 0.2277, 0.6962], ["O", 0.8533, 0.1784, 0.7449], ["Ca", 0.4265, 0.8184, 0.7334], ["O", 0.9696, 0.502, 0.9636], ["O", 0.0581, 0.8724, 0.9109], ["Ca", 0.6981, 0.1924, 0.9439], ["O", 0.5866, 0.4162, 0.7465], ["O", 0.9912, 0.55, 0.7639], ["Ca", 0.0245, 0.3495, 0.6671], ["Ca", 0.8805, 0.8205, 0.9412], ["O", 0.219, 0.5383, 0.6558], ["O", 0.6488, 0.3247, 0.5659], ["Ca", 0.0483, 0.1933, 0.9438], ["Ca", 0.6466, 0.0404, 0.7712], ["O", 0.4676, 0.9374, 0.8047], ["Si", 0.3225, 0.4788, 0.5729], ["O", 0.3835, 0.0819, 0.8945], ["O", 0.5227, 0.021, 0.9649], ["O", 0.6873, 0.3601, 0.9691], ["Ca", 0.1787, 0.8824, 0.8792], ["O", 0.2951, 0.9537, 0.6521], ["O", 0.79, 0.1514, 0.6624], ["O", 0.3328, 0.6219, 0.5635], ["O", 0.2533, 0.7315, 0.6006], ["O", 0.8033, 0.2933, 0.6193], ["Ca", 0.6508, 0.8647, 0.6641], ["Ca", 0.3738, 0.6968, 0.8735], ["Ca", 0.7156, 0.179, 0.7088], ["Si", 0.7988, 0.1533, 0.6317], ["O", 0.8547, 0.8635, 0.6737], ["O", 0.5962, 0.0375, 0.9131], ["O", 0.342, 0.6495, 0.9633], ["O", 0.3305, 0.8315, 0.9074], ["Ca", 0.4801, 0.3322, 0.5907], ["Ca", 0.7444, 0.6548, 0.6458], ["O", 0.5367, 0.0498, 0.7348], ["Ca", 0.2326, 0.9978, 0.9406], ["O", 0.9449, 0.165, 0.6201]]}, "structure_after_r2scan": {"lattice_angstrom": [[9.567, 5.524, 0.0], [-9.567, 5.524, 0.0], [0.0, 0.0, 52.954]], "sites_fractional": [["Ga", 1.0, 0.5021, 0.5312], ["Ga", 0.1596, 0.8284, 0.5297], ["Ga", 0.9935, 0.9966, 0.5317], ["Ga", 0.1607, 0.3302, 0.527], ["Ga", 0.3314, 0.6604, 0.5297], ["Ga", 0.3285, 0.1623, 0.5316], ["Ga", 0.4933, 0.4934, 0.5281], ["Ga", 0.6624, 0.8295, 0.5226], ["Ga", 0.4977, 0.9965, 0.5305], ["Ga", 0.6609, 0.3307, 0.5319], ["Ga", 0.8289, 0.6646, 0.5324], ["Ga", 0.827, 0.1659, 0.5321], ["N", 0.1661, 0.6647, 0.5182], ["N", 0.3283, 0.995, 0.5185], ["N", 0.1608, 0.1616, 0.5181], ["N", 0.3289, 0.4961, 0.5158], ["N", 0.4944, 0.8279, 0.5171], ["N", 0.4953, 0.3279, 0.5178], ["N", 0.6622, 0.6616, 0.5175], ["N", 0.8292, 0.0, 0.518], ["N", 0.6631, 0.1654, 0.5183], ["N", 0.8317, 0.4986, 0.5193], ["N", 0.9947, 0.8315, 0.5184], ["N", 0.993, 0.3328, 0.5184], ["Ga", 0.1662, 0.6662, 0.4811], ["Ga", 0.3325, 0.9998, 0.4815], ["Ga", 0.1666, 0.1655, 0.4812], ["Ga", 0.333, 0.4998, 0.4799], ["Ga", 0.4973, 0.833, 0.4801], ["Ga", 0.4994, 0.3314, 0.4812], ["Ga", 0.6668, 0.6641, 0.4802], ["Ga", 0.8355, 0.0028, 0.4806], ["Ga", 0.6665, 0.1672, 0.4816], ["Ga", 0.833, 0.4995, 0.482], ["Ga", 0.9991, 0.8332, 0.4815], ["Ga", 0.9982, 0.3337, 0.4812], ["N", 0.0, 0.5, 0.4687], ["N", 0.1667, 0.8333, 0.4687], ["N", 0.0, 0.0, 0.4687], ["N", 0.1667, 0.3333, 0.4687], ["N", 0.3333, 0.6667, 0.4687], ["N", 0.3333, 0.1667, 0.4687], ["N", 0.5, 0.5, 0.4687], ["N", 0.6667, 0.8333, 0.4687], ["N", 0.5, 0.0, 0.4687], ["N", 0.6667, 0.3333, 0.4687], ["N", 0.8333, 0.6667, 0.4687], ["N", 0.8333, 0.1667, 0.4687], ["Ga", 0.0, 0.5, 0.4318], ["Ga", 0.1667, 0.8333, 0.4318], ["Ga", 0.0, 0.0, 0.4318], ["Ga", 0.1667, 0.3333, 0.4318], ["Ga", 0.3333, 0.6667, 0.4318], ["Ga", 0.3333, 0.1667, 0.4318], ["Ga", 0.5, 0.5, 0.4318], ["Ga", 0.6667, 0.8333, 0.4318], ["Ga", 0.5, 0.0, 0.4318], ["Ga", 0.6667, 0.3333, 0.4318], ["Ga", 0.8333, 0.6667, 0.4318], ["Ga", 0.8333, 0.1667, 0.4318], ["N", 0.1667, 0.6667, 0.4197], ["N", 0.3333, 1.0, 0.4197], ["N", 0.1667, 0.1667, 0.4197], ["N", 0.3333, 0.5, 0.4197], ["N", 0.5, 0.8333, 0.4197], ["N", 0.5, 0.3333, 0.4197], ["N", 0.6667, 0.6667, 0.4197], ["N", 0.8333, 1.0, 0.4197], ["N", 0.6667, 0.1667, 0.4197], ["N", 0.8333, 0.5, 0.4197], ["N", 0.0, 0.8333, 0.4197], ["N", 1.0, 0.3333, 0.4197], ["Ga", 0.1667, 0.6667, 0.3827], ["Ga", 0.3333, 1.0, 0.3827], ["Ga", 0.1667, 0.1667, 0.3827], ["Ga", 0.3333, 0.5, 0.3827], ["Ga", 0.5, 0.8333, 0.3827], ["Ga", 0.5, 0.3333, 0.3827], ["Ga", 0.6667, 0.6667, 0.3827], ["Ga", 0.8333, 1.0, 0.3827], ["Ga", 0.6667, 0.1667, 0.3827], ["Ga", 0.8333, 0.5, 0.3827], ["Ga", 0.0, 0.8333, 0.3827], ["Ga", 1.0, 0.3333, 0.3827], ["N", 0.0, 0.5, 0.3706], ["N", 0.1667, 0.8333, 0.3706], ["N", 0.0, 0.0, 0.3706], ["N", 0.1667, 0.3333, 0.3706], ["N", 0.3333, 0.6667, 0.3706], ["N", 0.3333, 0.1667, 0.3706], ["N", 0.5, 0.5, 0.3706], ["N", 0.6667, 0.8333, 0.3706], ["N", 0.5, 0.0, 0.3706], ["N", 0.6667, 0.3333, 0.3706], ["N", 0.8333, 0.6667, 0.3706], ["N", 0.8333, 0.1667, 0.3706], ["Ga", 0.0, 0.5, 0.3337], ["Ga", 0.1667, 0.8333, 0.3337], ["Ga", 0.0, 0.0, 0.3337], ["Ga", 0.1667, 0.3333, 0.3337], ["Ga", 0.3333, 0.6667, 0.3337], ["Ga", 0.3333, 0.1667, 0.3337], ["Ga", 0.5, 0.5, 0.3337], ["Ga", 0.6667, 0.8333, 0.3337], ["Ga", 0.5, 0.0, 0.3337], ["Ga", 0.6667, 0.3333, 0.3337], ["Ga", 0.8333, 0.6667, 0.3337], ["Ga", 0.8333, 0.1667, 0.3337], ["N", 0.1667, 0.6667, 0.3216], ["N", 0.3333, 1.0, 0.3216], ["N", 0.1667, 0.1667, 0.3216], ["N", 0.3333, 0.5, 0.3216], ["N", 0.5, 0.8333, 0.3216], ["N", 0.5, 0.3333, 0.3216], ["N", 0.6667, 0.6667, 0.3216], ["N", 0.8333, 1.0, 0.3216], ["N", 0.6667, 0.1667, 0.3216], ["N", 0.8333, 0.5, 0.3216], ["N", 0.0, 0.8333, 0.3216], ["N", 1.0, 0.3333, 0.3216], ["H", 0.3333, 1.0, 0.3023], ["H", 0.1667, 0.1667, 0.3023], ["H", 0.3333, 0.5, 0.3023], ["H", 0.5, 0.8333, 0.3023], ["H", 0.6667, 0.6667, 0.3023], ["H", 0.6667, 0.1667, 0.3023], ["H", 0.8333, 0.5, 0.3023], ["H", 0.0, 0.8333, 0.3023], ["H", 1.0, 0.3333, 0.3023], ["Ga", 0.0011, 0.5012, 0.9998], ["Ga", 0.1717, 0.8349, 0.9977], ["Ga", 0.0079, 0.003, 0.9976], ["Ga", 0.1723, 0.3387, 0.002], ["Ga", 0.3385, 0.6721, 0.0012], ["Ga", 0.3399, 0.172, 0.9971], ["Ga", 0.5065, 0.5045, 0.0042], ["Ga", 0.6771, 0.8369, 0.9961], ["Ga", 0.5053, 0.0064, 0.9986], ["Ga", 0.6704, 0.3345, 0.004], ["Ga", 0.8375, 0.6683, 0.0016], ["Ga", 0.8402, 0.1676, 0.9976], ["N", 0.1693, 0.6669, 0.0114], ["N", 0.3366, 0.0038, 0.011], ["N", 0.1727, 0.1707, 0.0112], ["N", 0.3375, 0.5058, 0.0136], ["N", 0.5079, 0.8373, 0.0106], ["N", 0.5022, 0.3343, 0.0131], ["N", 0.6738, 0.673, 0.0125], ["N", 0.8403, 0.002, 0.0107], ["N", 0.6747, 0.1685, 0.0122], ["N", 0.8393, 0.5035, 0.0136], ["N", 0.0056, 0.8361, 0.0112], ["N", 0.0038, 0.3368, 0.0116], ["Ga", 0.1667, 0.6671, 0.0486], ["Ga", 0.3338, 0.0007, 0.0479], ["Ga", 0.1674, 0.1661, 0.0483], ["Ga", 0.333, 0.5009, 0.05], ["Ga", 0.5024, 0.8347, 0.0481], ["Ga", 0.4987, 0.3318, 0.0496], ["Ga", 0.6687, 0.6695, 0.0492], ["Ga", 0.8343, 0.0001, 0.0477], ["Ga", 0.6679, 0.1655, 0.0489], ["Ga", 0.8347, 0.5011, 0.0499], ["Ga", 0.0017, 0.8349, 0.0483], ["Ga", 0.9993, 0.3333, 0.0487], ["N", 0.0, 0.5, 0.0611], ["N", 0.1667, 0.8333, 0.0611], ["N", 0.0, 0.0, 0.0611], ["N", 0.1667, 0.3333, 0.0611], ["N", 0.3333, 0.6667, 0.0611], ["N", 0.3333, 0.1667, 0.0611], ["N", 0.5, 0.5, 0.0611], ["N", 0.6667, 0.8333, 0.0611], ["N", 0.5, 0.0, 0.0611], ["N", 0.6667, 0.3333, 0.0611], ["N", 0.8333, 0.6667, 0.0611], ["N", 0.8333, 0.1667, 0.0611], ["Ga", 0.0, 0.5, 0.0981], ["Ga", 0.1667, 0.8333, 0.0981], ["Ga", 0.0, 0.0, 0.0981], ["Ga", 0.1667, 0.3333, 0.0981], ["Ga", 0.3333, 0.6667, 0.0981], ["Ga", 0.3333, 0.1667, 0.0981], ["Ga", 0.5, 0.5, 0.0981], ["Ga", 0.6667, 0.8333, 0.0981], ["Ga", 0.5, 0.0, 0.0981], ["Ga", 0.6667, 0.3333, 0.0981], ["Ga", 0.8333, 0.6667, 0.0981], ["Ga", 0.8333, 0.1667, 0.0981], ["N", 0.1667, 0.6667, 0.1102], ["N", 0.3333, 1.0, 0.1102], ["N", 0.1667, 0.1667, 0.1102], ["N", 0.3333, 0.5, 0.1102], ["N", 0.5, 0.8333, 0.1102], ["N", 0.5, 0.3333, 0.1102], ["N", 0.6667, 0.6667, 0.1102], ["N", 0.8333, 1.0, 0.1102], ["N", 0.6667, 0.1667, 0.1102], ["N", 0.8333, 0.5, 0.1102], ["N", 0.0, 0.8333, 0.1102], ["N", 1.0, 0.3333, 0.1102], ["Ga", 0.1667, 0.6667, 0.1471], ["Ga", 0.3333, 1.0, 0.1471], ["Ga", 0.1667, 0.1667, 0.1471], ["Ga", 0.3333, 0.5, 0.1471], ["Ga", 0.5, 0.8333, 0.1471], ["Ga", 0.5, 0.3333, 0.1471], ["Ga", 0.6667, 0.6667, 0.1471], ["Ga", 0.8333, 1.0, 0.1471], ["Ga", 0.6667, 0.1667, 0.1471], ["Ga", 0.8333, 0.5, 0.1471], ["Ga", 0.0, 0.8333, 0.1471], ["Ga", 1.0, 0.3333, 0.1471], ["N", 0.0, 0.5, 0.1592], ["N", 0.1667, 0.8333, 0.1592], ["N", 0.0, 0.0, 0.1592], ["N", 0.1667, 0.3333, 0.1592], ["N", 0.3333, 0.6667, 0.1592], ["N", 0.3333, 0.1667, 0.1592], ["N", 0.5, 0.5, 0.1592], ["N", 0.6667, 0.8333, 0.1592], ["N", 0.5, 0.0, 0.1592], ["N", 0.6667, 0.3333, 0.1592], ["N", 0.8333, 0.6667, 0.1592], ["N", 0.8333, 0.1667, 0.1592], ["Ga", 0.0, 0.5, 0.1962], ["Ga", 0.1667, 0.8333, 0.1962], ["Ga", 0.0, 0.0, 0.1962], ["Ga", 0.1667, 0.3333, 0.1962], ["Ga", 0.3333, 0.6667, 0.1962], ["Ga", 0.3333, 0.1667, 0.1962], ["Ga", 0.5, 0.5, 0.1962], ["Ga", 0.6667, 0.8333, 0.1962], ["Ga", 0.5, 0.0, 0.1962], ["Ga", 0.6667, 0.3333, 0.1962], ["Ga", 0.8333, 0.6667, 0.1962], ["Ga", 0.8333, 0.1667, 0.1962], ["N", 0.1667, 0.6667, 0.2083], ["N", 0.3333, 1.0, 0.2083], ["N", 0.1667, 0.1667, 0.2083], ["N", 0.3333, 0.5, 0.2083], ["N", 0.5, 0.8333, 0.2083], ["N", 0.5, 0.3333, 0.2083], ["N", 0.6667, 0.6667, 0.2083], ["N", 0.8333, 1.0, 0.2083], ["N", 0.6667, 0.1667, 0.2083], ["N", 0.8333, 0.5, 0.2083], ["N", 0.0, 0.8333, 0.2083], ["N", 1.0, 0.3333, 0.2083], ["H", 0.3333, 1.0, 0.2275], ["H", 0.1667, 0.1667, 0.2275], ["H", 0.3333, 0.5, 0.2275], ["H", 0.5, 0.8333, 0.2275], ["H", 0.6667, 0.6667, 0.2275], ["H", 0.6667, 0.1667, 0.2275], ["H", 0.8333, 0.5, 0.2275], ["H", 0.0, 0.8333, 0.2275], ["H", 1.0, 0.3333, 0.2275], ["O", 0.9128, 0.4209, 0.7028], ["Ca", 0.4602, 0.5132, 0.8339], ["Ca", 0.3284, 0.9588, 0.5864], ["O", 0.4496, 0.1332, 0.6152], ["Si", 0.8223, 0.4968, 0.9557], ["Si", 0.8881, 0.5484, 0.6919], ["O", 0.8129, 0.6671, 0.5659], ["Si", 0.4537, 0.9871, 0.8975], ["O", 0.4619, 0.8452, 0.6935], ["O", 0.7549, 0.9945, 0.8012], ["O", 0.8322, 0.8505, 0.6187], ["O", 0.4581, 0.9359, 0.8689], ["O", 0.3011, 0.0305, 0.7834], ["O", 0.2174, 0.9415, 0.8302], ["O", 0.4871, 0.5667, 0.7935], ["O", 0.6637, 0.0166, 0.6203], ["O", 0.8271, 0.6386, 0.9661], ["O", 0.1945, 0.7545, 0.7944], ["Ca", 0.5232, 0.8578, 0.9434], ["O", 0.4552, 0.4748, 0.5622], ["Ca", 0.3834, 0.7005, 0.7962], ["O", 0.3129, 0.146, 0.5659], ["O", 0.1779, 0.786, 0.7449], ["Si", 0.2724, 0.4439, 0.9037], ["Ca", 0.4321, 0.193, 0.7414], ["O", 0.3373, 0.2873, 0.8387], ["Ca", 0.7695, 0.9525, 0.5909], ["Ca", 0.3622, 0.6099, 0.6893], ["Ca", 0.5865, 0.4726, 0.7048], ["O", 0.1952, 0.5342, 0.9042], ["Si", 0.3154, 0.0893, 0.6347], ["O", 0.501, 0.9752, 0.5639], ["Ca", 0.3676, 0.9948, 0.6934], ["Ca", 0.6368, 0.1514, 0.588], ["Ca", 0.7978, 0.5971, 0.7556], ["O", 0.1995, 0.0286, 0.7144], ["Ca", 0.1485, 0.1647, 0.5867], ["Ca", 0.7917, 0.499, 0.5925], ["O", 0.1217, 0.238, 0.667], ["O", 0.3843, 0.4991, 0.9283], ["O", 0.5344, 0.8202, 0.7647], ["Ca", 0.3301, 0.4354, 0.6437], ["O", 0.1755, 0.8171, 0.9638], ["O", 0.8377, 0.6135, 0.715], ["O", 0.3625, 0.4382, 0.7135], ["Ca", 0.5225, 0.3733, 0.9431], ["O", 0.5287, 0.6228, 0.6643], ["O", 0.3782, 0.4871, 0.8796], ["Ca", 0.9265, 0.0804, 0.7693], ["O", 0.4626, 0.7158, 0.8381], ["O", 0.2188, 0.5831, 0.7617], ["Si", 0.2917, 0.9212, 0.8052], ["O", 0.4864, 0.5088, 0.9696], ["Ca", 0.2705, 0.229, 0.6922], ["O", 0.301, 0.4196, 0.6017], ["Ca", 0.9972, 0.4039, 0.7424], ["O", 0.0247, 0.6792, 0.679], ["O", 0.6324, 0.4648, 0.6205], ["Ca", 0.9678, 0.8315, 0.5915], ["O", 0.0249, 0.5268, 0.568], ["Ca", 0.2297, 0.1483, 0.8084], ["Ca", 0.1702, 0.7139, 0.6441], ["Ca", 0.1579, 0.6576, 0.937], ["O", 0.8866, 0.844, 0.7615], ["O", 0.7704, 0.46, 0.9272], ["O", 0.8284, 0.1687, 0.5667], ["Ca", 0.9895, 0.3359, 0.5907], ["Si", 0.1108, 0.6728, 0.5853], ["O", 0.9717, 0.9979, 0.5659], ["Ca", 0.6841, 0.782, 0.7838], ["O", 0.1733, 0.0345, 0.617], ["O", 0.362, 0.2349, 0.6495], ["O", 0.8663, 0.1824, 0.9634], ["O", 0.0319, 0.0069, 0.9628], ["Ca", 0.9801, 0.8415, 0.7008], ["O", 0.7562, 0.4888, 0.6724], ["Ca", 0.3739, 0.4433, 0.7578], ["Si", 0.1353, 0.6705, 0.7668], ["Ca", 0.6097, 0.3063, 0.6491], ["O", 0.3588, 0.1947, 0.9628], ["O", 0.9997, 0.6565, 0.6075], ["O", 0.1686, 0.35, 0.562], ["Ca", 0.5962, 0.9463, 0.8352], ["O", 0.2025, 0.3761, 0.9664], ["Si", 0.3513, 0.5087, 0.958], ["Ca", 0.9895, 0.028, 0.6465], ["O", 0.1832, 0.2755, 0.9065], ["Ca", 0.3288, 0.2499, 0.8774], ["O", 0.1346, 0.8001, 0.5652], ["O", 0.1654, 0.1928, 0.7702], ["Ca", 0.1249, 0.9585, 0.7546], ["O", 0.6911, 0.8319, 0.9615], ["O", 0.5127, 0.235, 0.6977], ["O", 0.8322, 0.1888, 0.7471], ["Ca", 0.403, 0.8238, 0.7354], ["O", 0.9687, 0.5029, 0.9639], ["O", 0.0556, 0.8809, 0.9098], ["Ca", 0.7007, 0.1944, 0.9435], ["O", 0.5718, 0.425, 0.7476], ["O", 0.97, 0.5566, 0.7673], ["Ca", 0.0137, 0.3523, 0.6693], ["Ca", 0.8802, 0.8225, 0.941], ["O", 0.2069, 0.542, 0.6575], ["O", 0.6464, 0.3286, 0.5661], ["Ca", 0.0468, 0.1925, 0.9436], ["Ca", 0.6233, 0.0461, 0.7733], ["O", 0.4473, 0.941, 0.8075], ["Si", 0.3201, 0.481, 0.5732], ["O", 0.3811, 0.0882, 0.8975], ["O", 0.5265, 0.0226, 0.9649], ["O", 0.6862, 0.3599, 0.9692], ["Ca", 0.1799, 0.8955, 0.8776], ["O", 0.2883, 0.9606, 0.653], ["O", 0.7829, 0.157, 0.6626], ["O", 0.3338, 0.6258, 0.5639], ["O", 0.2507, 0.7321, 0.6015], ["O", 0.7987, 0.2972, 0.6191], ["Ca", 0.6408, 0.8723, 0.6667], ["Ca", 0.3633, 0.6978, 0.8745], ["Ca", 0.6989, 0.1855, 0.7114], ["Si", 0.7939, 0.1572, 0.6319], ["O", 0.8434, 0.8689, 0.6744], ["O", 0.5991, 0.0408, 0.9123], ["O", 0.3425, 0.6499, 0.964], ["O", 0.3329, 0.8383, 0.9111], ["Ca", 0.4769, 0.3361, 0.5917], ["Ca", 0.733, 0.6605, 0.6464], ["O", 0.5165, 0.0554, 0.7366], ["Ca", 0.231, 0.9982, 0.9398], ["O", 0.9387, 0.1665, 0.6202]]}, "definitions": "The barrier for holes is the channel's valence edge less the insulator's, and that for electrons is the insulator's conduction edge less the channel's. By our own rule, the glass's valence edge passes over one filled level for every 20 anions, which in oxides usually puts it 0.2 to 0.7 eV under the highest, and with nitrogen can put it further. Its conduction edge passes over up to as many empty levels that are spread over fewer than ten atoms.", "run_times": ["r²SCAN and HSE06 on the channel's crystal (4 atoms): 11 s on 16 vCPUs (Intel Xeon).", "melt, quench and vibrations of the glass with PET-MAD, 6 runs (110 atoms): 2,308 to 2,383 s each on 4 vCPUs (AMD EPYC).", "r²SCAN relaxation of the glass in the DFT code, 6 runs (110 atoms): 135 to 1,179 s each on 16 vCPUs (AMD EPYC, Intel Xeon).", "levels of the glass in the DFT code, once with HSE06 and twice with dielectric-dependent PBE0, 6 runs (110 atoms): 240 to 661 s each on 16 vCPUs (AMD EPYC).", "melt and quench of the insulator on the channel with PET-MAD, 10 runs (298 atoms): 1,369 to 2,965 s each on 16 vCPUs (AMD EPYC).", "r²SCAN relaxation of the stack in the DFT code, 10 runs (388 atoms): 345 to 1,219 s each on 16 vCPUs (Intel Xeon)."]}